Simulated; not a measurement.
{"formula": "Fe3Ni3Si2", "space_group": "Pmmm", "property": "relaxed structure and formation energy", "method": {"name": "r²SCAN", "program": "dft", "known_error": "On magnetic metals in our tests, it missed measured formation enthalpies by 0.08 eV per atom and volumes by 2% on average. Its competing phases and elements may have used any of our builds. Put on one zero, their energies agreed within 0.13 meV per atom in nine of ten, but about one magnetic run in fifty ended in another state."}, "notes": ["A learned potential took the relaxation's first steps, and DFT finished it. No distortion of lower symmetry was looked for, except any that an order of spins or orbitals brings, so the crystal may be unstable against one.", "The hull is built from a list of measured and predicted phases of these elements, in the same method. Most of those were relaxed by a learned potential and then loosely by DFT, which in a few left the potential's cell as it was.", "In our tests the cohesive energies of 22 transition metals missed by 0.4 eV per atom on average, and a compound carries its elements' errors in proportion.", "The states at the Fermi level are averaged over about 0.1 eV.", "A label such as Fe1 counts that element's sites, in the structure's order.", "The formation energy is relative to ferromagnetic bcc Fe, ferromagnetic fcc Ni and diamond Si.", "The relaxed crystal is itself among the listed phases, one from the Materials Project.", "r²SCAN puts the magnetic metals Cr, Fe and Co too low in energy beside many of their compounds, so one that has been made can seem unstable, most of all where that element is among its competing phases. In our tests, the formation energies of CoSb, Co₂P, Zr₂Co, HfCo₂, FeGe, FeSi and Cr₃Si lay about 0.1 to 0.2 eV per atom above measured ones, but those of Pt's alloys with Cr or Fe (CrPt₃, FePt, FePt₃ and Fe₃Pt) lay about as far below.", "r²SCAN can give a metal moments that are too large, or that the real one lacks, and can choose the wrong order."], "structure": {"cell": {"a": 3.436, "b": 3.648, "c": 7.02}, "sites": [["Fe", "1a", 0, 0, 0], ["Fe", "2s", 0.5, 0, 0.2488], ["Ni", "1c", 0, 0, 0.5], ["Ni", "1f", 0.5, 0.5, 0], ["Ni", "1h", 0.5, 0.5, 0.5], ["Si", "2r", 0, 0.5, 0.2568]], "relaxed_in": "r²SCAN", "before_relaxation": {"source": "a calculated one from the Materials Project", "space_group": "Pmmm", "cell": {"a": 3.461, "b": 3.625, "c": 7.05}, "sites": [["Fe", "1a", 0, 0, 0], ["Fe", "2s", 0.5, 0, 0.2468], ["Ni", "1c", 0, 0, 0.5], ["Ni", "1f", 0.5, 0.5, 0], ["Ni", "1h", 0.5, 0.5, 0.5], ["Si", "2r", 0, 0.5, 0.2529]]}}, "values": {"formation_energy_eV_per_atom": -0.287, "energy_above_hull_meV_per_atom": 73, "cohesive_energy_eV_per_atom": 4.95, "band_gap_eV": 0.0, "states_at_fermi_level_per_eV_per_atom": 0.54, "unenhanced_sommerfeld_coefficient_mJ_per_K2_per_mol_of_atoms": 1.28, "density_g_per_cm3": 7.55, "volume_Å3_per_atom": 11.0, "magnetic_order": "antiferromagnetic", "kind_of_order_is_decided_in_this_method": true, "net_moment_μB_per_formula_unit": 0.0, "dimensions_of_bonding": 3, "is_polar": false, "nearest_neighbours_Å": {"Ni–Si": 2.42, "Fe–Fe": 2.45, "Fe–Ni": 2.46}, "neighbours": {"Fe1": "4 Fe at 2.45 Å, 4 Ni at 2.51 Å and 4 Si at 2.56 Å [cuboctahedron]", "Fe2": "2 Fe at 2.45 Å, 6 Ni (2 at 2.46, 2 at 2.53 and 2 at 2.54 Å) and 4 Si at 2.51 Å [cuboctahedron]", "Ni1": "4 Fe at 2.46 Å, 4 Si at 2.50 Å and 4 Ni at 2.51 Å [cuboctahedron]", "Ni2": "4 Si at 2.49 Å and 8 Fe (4 at 2.51 and 4 at 2.53 Å) [cuboctahedron]", "Ni3": "4 Si at 2.42 Å, 4 Ni at 2.51 Å and 4 Fe at 2.54 Å [cuboctahedron]", "Si": "6 Ni (2 at 2.42, 2 at 2.49 and 2 at 2.50 Å) and 6 Fe (4 at 2.51 and 2 at 2.56 Å) [cuboctahedron]"}, "shortest_distances_of_other_pairs_Å": {"Si–Si": 3.41}, "lowest_mixture_of_other_formulas": [{"formula": "Ni2Si", "space_group": "Pnma", "share_of_atoms": 0.536, "formation_energy_eV_per_atom": -0.529, "structure_is_from": "the Materials Project"}, {"formula": "Fe8Si", "space_group": "C2/m", "share_of_atoms": 0.321, "formation_energy_eV_per_atom": -0.115, "structure_is_from": "our own calculations"}, {"formula": "Fe5NiSi2", "space_group": "P-4m2", "share_of_atoms": 0.143, "formation_energy_eV_per_atom": -0.275, "structure_is_by_analogy": true}], "energy_above_that_mixture_meV_per_atom": 73}, "notes_on_the_results": {"notes": ["Another structure of this formula, one built by analogy with a form of Fe₃Co₃Si₂, in space group R3m, lies 21 meV per atom below the crystal. That structure has a formation energy of −0.308 eV per atom and 11.1 Å³ per atom, and is listed with 8 atoms in its primitive cell. On its own mesh of k-points, that structure's gap is zero in r²SCAN."]}, "run_times": {"relaxation_and_ground_state": ["The learned potential PET-OMat, first guess at the structure, which DFT may not use (8 atoms): 7 s on 4 vCPUs (Intel Xeon).", "r²SCAN single point, 7 runs (8 atoms): from 7 s (120 k-points, spin-polarised) to 24 s (504 k-points, spin-polarised, light settings) on 4 vCPUs (AMD EPYC), summing to 1.9 min.", "r²SCAN single point, 16 runs (spin-polarised): from 10 s (16 atoms, 256 k-points, light settings) to 21 s (16 atoms, 504 k-points) on 16 vCPUs, summing to 4.0 min.", "r²SCAN relaxation, 4 runs (spin-polarised): from 13 s (8 atoms, 432 k-points, 6 steps) to 28 s (16 atoms, 224 k-points, 6 steps) on 16 vCPUs (AMD EPYC), summing to 86 s.", "r²SCAN single point with band energies (16 atoms, 504 k-points, bands at 231 k-points, spin-polarised): 53 s on 16 vCPUs (AMD EPYC).", "Together these used 1.8 vCPU-hours."]}}